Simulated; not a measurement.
{"formula": "BaCa(CO3)2", "space_group": "P2_1/m", "property": "point defect", "of": {"defect": "Ca on Ba's site"}, "method": {"name": "HSE06 supercell at one k-point, with the atoms held where r²SCAN left them after a search in PBEsol, and corrected for its size", "program": "VASP 6.6.1, with our DFT code for the band gap and the permittivities, and pydefect 0.10.1 for the correction", "known_error": "This sort of defect wasn't checked systematically, but donors' levels deeper than 0.1 eV were 0.3 eV from measured ones on average, and anion vacancies' 0.5 eV; it binds localised holes less deeply than our study in r²SCAN, by up to 2 eV in the widest gaps."}, "notes": ["Charges from +2 to −4 were calculated, in a supercell of 80 atoms whose images lie 10.3 Å apart. There, at one mean-value k-point, away from Γ, VASP relaxed 23 defect structures with PBEsol, and then, with r²SCAN, the best at each charge that the defect held. A relaxation stops, often at its first step in the second functional, once it is predicted to gain under 4 meV more in the first or 8 meV in the second, and that gain is counted. One that runs out of steps may have up to 50 meV left. The size correction (after Kumagai and Oba) uses a static permittivity of 7.4 to 9.6 by axis.", "VASP then ran HSE06 on six of the defect's structures and on the perfect cell, with the atoms held. Those are the states that were stable in r²SCAN or might become so, and the hybrid hasn't tested any other charge. The valence-band top is the perfect cell's highest level, moved by r²SCAN's step from its k-point to the true top, and the gap of 6.7 eV is HSE06's by our DFT code.", "The remaining notes are on the crystal's structure and ground state.", "The gap in r²SCAN is typically 20 to 30% too narrow, by our tests."], "caution": "Some of these results are doubtful; see the notes after them.", "values": {"stable_charges": null, "transition_levels": null}, "structure": {"cell": {"a": 6.541, "b": 5.249, "c": 8.094, "beta": 106.21}, "sites": [["Ba", "2e", 0.2102, 0.25, 0.3518], ["Ca", "2e", 0.3038, 0.25, 0.8767], ["C", "2e", 0.7478, 0.25, 0.399], ["C", "2e", 0.7531, 0.25, 0.8854], ["O", "2e", 0.64, 0.25, 0.5085], ["O", "2e", 0.9374, 0.25, 0.8638], ["O", "4f", 0.1923, 0.5382, 0.6538], ["O", "4f", 0.3475, 0.5394, 0.1064]], "relaxed_in": "r²SCAN", "starting_structure": "a measured one from the Crystallography Open Database"}, "ground_state": {"method": "r²SCAN", "program": "our DFT code", "energy_above_hull_meV_per_atom": 0, "magnetic_order": "none"}, "notes_on_the_results": {"notes": ["Its levels in HSE06 aren't settled, since the study in r²SCAN, with self-interaction taken out, traps a hole on it, and the hybrid binds it less than that study does, and by under 0.6 eV if at all, on a structure from that study.", "Counting from the valence-band top, the study from r²SCAN's energies, in the same gap, has (+1/0) at 1.09 eV; (0/−2) at 5.54 eV; (−2/−4) at 6.18 eV. That study's energy at a charge of +1 isn't plain r²SCAN's, whose self-interaction tends to spread a carrier. The trapped hole's energy is taken from its orbital, as calculated in the same structure without that carrier.", "These further numbers aren't settled. By HSE06's own states, at +1, 0, −1, −2, −3 and −4, (+1/0) lies 0.04 eV above the valence-band top, (0/−2) lies 1.03 eV below the conduction-band bottom and (−2/−4) lies 0.43 eV below the conduction-band bottom.", "An electron that might trap itself beside it wasn't sought. Places off the site weren't searched at a charge of 0, and so small an ion may lie lower at one."]}, "run_times": {"this_property": ["Our DFT code, r²SCAN single point (20 atoms, 36 k-points): 9 s on 4 vCPUs (AMD EPYC).", "Our DFT code, HSE06 single point with band energies (20 atoms, 24 k-points, bands at 2 k-points): 53 s on 16 vCPUs (AMD EPYC).", "Our DFT code, r²SCAN single point with band energies (20 atoms, 72 k-points, bands at 4 k-points): 15 s on 4 vCPUs (AMD EPYC).", "Our DFT code, r²SCAN DFPT Γ-point phonons, permittivity and Born charges with their ground state (20 atoms, 36 k-points, further k-points of its own for the field's response): 36 s on 16 vCPUs (AMD EPYC).", "pydefect, finite-size charge corrections, 42 runs: 2 to 7 s each on 4 vCPUs, summing to 1.8 min.", "Its runs, timed or not, include those on the perfect crystal, and the semilocal search for the defect's structures."]}}